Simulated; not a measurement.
{"formula": "NiAu6", "space_group": "C2/m", "property": "a calculation that gave no result", "of": {"calculation": "a calculation of field gradients", "settings": {"element": "Au", "spin_orbit": false}}, "method": {"name": "a calculation of field gradients, for the crystal as relaxed in r²SCAN", "program": "dft"}, "notes": ["The remaining notes are on the crystal's structure and ground state.", "r²SCAN can give a metal moments that are too large, or that the real one lacks, and can choose the wrong order."], "caution": "The crystal's structure or ground state is in some doubt; see the notes after the results.", "structure": {"cell": {"a": 7.5, "b": 4.848, "c": 7.425, "beta": 119.41}, "sites": [["Ni", "2a", 0, 0, 0], ["Au", "4i", 0.1368, 0, 0.4163], ["Au", "4i", 0.29, 0, 0.863], ["Au", "4i", 0.421, 0, 0.2805]], "relaxed_in": "r²SCAN", "starting_structure": "a calculated one from the Alexandria database"}, "ground_state": {"method": "r²SCAN", "program": "dft", "energy_above_hull_meV_per_atom": 78, "magnetic_order": "antiferromagnetic"}, "notes_on_the_results": {"notes": ["The electrons settled in another state when they were calculated again.", "The remaining notes are on the crystal's structure and ground state.", "The crystal's relaxation began in space group R-3m with 7 atoms in the primitive cell, and didn't keep that symmetry.", "Against the structure on which the magnetic orders were first compared, the lowest one's relaxation strains the crystal by up to 12.2% and shifts atoms by up to 0.05 Å."]}, "run_times": {"this_calculation": ["r²SCAN single point with electric field gradients, 3 runs (14 atoms, spin-polarised, 800 eV cutoff): from 4.3 min (384 k-points) to 18 min (880 k-points) on 16 vCPUs (AMD EPYC), summing to 28 min."]}}